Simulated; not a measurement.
{"formula": "VMnRuGa", "space_group": "F-43m", "property": "relaxed structure and formation energy", "method": {"name": "r²SCAN", "program": "dft", "known_error": "On magnetic metals in our tests, it missed measured formation enthalpies by 0.08 eV per atom and volumes by 2% on average. Its competing phases and elements may have used any of our builds. Put on one zero, their energies agreed within 0.13 meV per atom in nine of ten, but about one magnetic run in fifty ended in another state."}, "notes": ["A learned potential took the relaxation's first steps, and DFT finished it. No distortion of lower symmetry was looked for, except any that an order of spins or orbitals brings, so the crystal may be unstable against one.", "The hull is built from a list of measured and predicted phases of these elements, in the same method. Most of those were relaxed by a learned potential and then loosely by DFT, which in a few left the potential's cell as it was.", "In our tests the cohesive energies of 22 transition metals missed by 0.4 eV per atom on average, and a compound carries its elements' errors in proportion.", "The states at the Fermi level are averaged over about 0.1 eV.", "Our list of phases has no other structure of this formula, so none was compared.", "r²SCAN can give a metal moments that are too large, or that the real one lacks, and can choose the wrong order."], "caution": "Some of these results are doubtful; see the notes after them.", "structure": {"cell": {"a": 5.97}, "sites": [["V", "4a", 0, 0, 0], ["Mn", "4c", 0.25, 0.25, 0.25], ["Ru", "4d", 0.75, 0.75, 0.75], ["Ga", "4b", 0.5, 0.5, 0.5]], "relaxed_in": "r²SCAN", "before_relaxation": {"source": "a calculated one from the Open Quantum Materials Database", "space_group": "F-43m", "cell": {"a": 5.923}, "sites": [["V", "4a", 0, 0, 0], ["Mn", "4c", 0.25, 0.25, 0.25], ["Ru", "4d", 0.75, 0.75, 0.75], ["Ga", "4b", 0.5, 0.5, 0.5]]}}, "values": {"formation_energy_eV_per_atom": -0.342, "energy_above_hull_meV_per_atom": 90, "cohesive_energy_eV_per_atom": 4.6, "band_gap_eV": 0.0, "states_at_fermi_level_per_eV_per_atom": 0.42, "unenhanced_sommerfeld_coefficient_mJ_per_K2_per_mol_of_atoms": 1.0, "density_g_per_cm3": 8.64, "volume_Å3_per_atom": 13.3, "magnetic_order": "antiferromagnetic", "kind_of_order_is_decided_in_this_method": true, "net_moment_μB_per_formula_unit": 0.0, "dimensions_of_bonding": 3, "is_polar": false, "nearest_neighbours_Å": {"Mn–Ga": 2.58, "V–Mn": 2.58, "V–Ru": 2.58}, "neighbours": {"V": "4 Mn at 2.58 Å, 4 Ru at 2.58 Å and 6 Ga at 2.98 Å", "Mn": "4 V at 2.58 Å, 4 Ga at 2.58 Å and 6 Ru at 2.98 Å", "Ru": "4 V at 2.58 Å, 4 Ga at 2.58 Å and 6 Mn at 2.98 Å", "Ga": "4 Mn at 2.58 Å, 4 Ru at 2.58 Å and 6 V at 2.98 Å"}, "lowest_mixture_of_other_formulas": [{"formula": "Mn2VGa", "space_group": "Fm-3m", "share_of_atoms": 0.5, "formation_energy_eV_per_atom": -0.311, "structure_is_from": "the Materials Project"}, {"formula": "Ru2VGa", "space_group": "Fm-3m", "share_of_atoms": 0.5, "formation_energy_eV_per_atom": -0.554, "structure_is_from": "the Materials Project"}], "energy_above_that_mixture_meV_per_atom": 90}, "notes_on_the_results": {"notes": ["The formation energy is relative to bcc V, antiferromagnetic δ-Mn (lower in r²SCAN than its usual form), hcp Ru and α-Ga.", "In its magnetic order, a distortion strains the crystal by up to 1.2% and shifts atoms by up to 0.04 Å, which is averaged out in the structure that is given."]}, "run_times": {"relaxation_and_ground_state": ["The learned potential PET-OMat, first guess at the structure, which DFT may not use (4 atoms): 7 s on 4 vCPUs (AMD EPYC).", "r²SCAN single point, 3 runs (4 atoms, spin-polarised): from 10 s (6×6×6 k-mesh) to 61 s (1,024 k-points, light settings) on 4 vCPUs (AMD EPYC), summing to 1.9 min.", "r²SCAN relaxation, 2 runs (4 atoms, 9×9×9 k-mesh, spin-polarised): 16 s (6 steps) and 21 s (8 steps) on 4 vCPUs (AMD EPYC).", "r²SCAN relaxation, 4 runs (spin-polarised): from 11 s (4 atoms, 16×16×16 k-mesh, 5 steps) to 15 s (8 atoms, 392 k-points, 7 steps) on 16 vCPUs (AMD EPYC), summing to 49 s.", "r²SCAN single point, 13 runs: from 5 s (4 atoms, 1,024 k-points, spin-polarised, light settings) to 29 s (8 atoms, 864 k-points, spin-polarised) on 4 vCPUs (AMD EPYC), summing to 3.6 min.", "r²SCAN single point, 3 runs (spin-polarised): from 12 s (16 atoms, 256 k-points, light settings) to 22 s (8 atoms, 2,048 k-points) on 16 vCPUs (AMD EPYC), summing to 46 s.", "r²SCAN single point with band energies (8 atoms, 2,048 k-points, bands at 213 k-points, spin-polarised): 30 s on 16 vCPUs (AMD EPYC).", "Together these used 58 vCPU-minutes."]}}